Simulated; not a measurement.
{"formula": "La3Mg", "space_group": "I4/mmm", "property": "relaxed structure and formation energy", "method": {"name": "r²SCAN", "program": "dft", "known_error": "On alloys and other crystals with few anions or none in our tests, it missed measured formation enthalpies by 0.05 eV per atom and volumes by 1.5% on average. Its competing phases and elements may have used any of our builds. Put on one zero, their energies agreed within 0.13 meV per atom in nine of ten, but about one magnetic run in fifty ended in another state."}, "notes": ["The hull is built from a list of measured and predicted phases of these elements, in the same method. Most of those were relaxed by a learned potential and then loosely by DFT, which in a few left the potential's cell as it was.", "The states at the Fermi level are averaged over about 0.1 eV.", "A label such as La1 counts that element's sites, in the structure's order.", "The formation energy is relative to double hcp La and hcp Mg."], "caution": "Some of these results are doubtful; see the notes after them.", "structure": {"cell": {"a": 5.081, "c": 20.779}, "sites": [["La", "4c", 0, 0.5, 0], ["La", "4d", 0, 0.5, 0.25], ["La", "4e", 0, 0, 0.1268], ["Mg", "4e", 0, 0, 0.3735]], "relaxed_in": "r²SCAN", "before_relaxation": {"source": "a calculated one from the Alexandria database", "space_group": "I4/mmm", "cell": {"a": 5.073, "c": 20.745}, "sites": [["La", "4c", 0, 0.5, 0], ["La", "4d", 0, 0.5, 0.25], ["La", "4e", 0, 0, 0.1266], ["Mg", "4e", 0, 0, 0.3735]]}}, "values": {"formation_energy_eV_per_atom": -0.04, "energy_above_hull_meV_per_atom": 35, "cohesive_energy_eV_per_atom": 3.42, "band_gap_eV": 0.0, "states_at_fermi_level_per_eV_per_atom": 1.13, "unenhanced_sommerfeld_coefficient_mJ_per_K2_per_mol_of_atoms": 2.67, "density_g_per_cm3": 5.46, "volume_Å3_per_atom": 33.53, "magnetic_order": "none", "dimensions_of_bonding": 3, "is_polar": false, "nearest_neighbours_Å": {"La–La": 3.59, "La–Mg": 3.59}, "neighbours": {"La1": "8 La (4 at 3.59 and 4 at 3.66 Å) and 4 Mg at 3.66 Å [cuboctahedron]", "La2": "8 La (4 at 3.59 and 4 at 3.61 Å) and 4 Mg at 3.61 Å [cuboctahedron]", "La3": "4 Mg at 3.59 Å and 8 La (4 at 3.61 and 4 at 3.66 Å) [cuboctahedron]", "Mg": "12 La (4 at 3.59, 4 at 3.61 and 4 at 3.66 Å) [cuboctahedron]"}, "lowest_mixture_of_other_formulas": [{"formula": "La4Mg", "space_group": "I4/mmm", "share_of_atoms": 0.833, "formation_energy_eV_per_atom": -0.065, "structure_is_from": "the Materials Project"}, {"formula": "LaMg", "space_group": "Pm-3m", "share_of_atoms": 0.167, "formation_energy_eV_per_atom": -0.125, "structure_is_from": "the Materials Project"}], "energy_above_that_mixture_meV_per_atom": 35}, "notes_on_the_results": {"notes": ["DFT reaches this structure both by itself and after a learned potential has taken the relaxation's first steps. No distortion of lower symmetry was looked for, except any that an order of spins or orbitals brings, so the crystal may be unstable against one.", "Another structure of this formula, one built by analogy with a form of Tb₃Mg, in space group P4/mmm, lies 29 meV per atom below the crystal. That structure has a formation energy of −0.070 eV per atom and 35.0 Å³ per atom, and is listed with 4 atoms in its primitive cell. On its own mesh of k-points, that structure's gap is zero in r²SCAN.", "No lower state came from starting with parallel or opposed spins."]}, "run_times": {"relaxation_and_ground_state": ["The learned potential PET-MAD, first guess at the structure, which DFT may not use (8 atoms): 14 s on 4 vCPUs (AMD EPYC).", "r²SCAN single point, 17 runs (8 atoms): from 5 s (147 k-points, light settings) to 28 s (147 k-points, spin-polarised, light settings) on 4 vCPUs (AMD EPYC), summing to 3.4 min.", "r²SCAN relaxation, 2 runs (8 atoms, 144 k-points, spin-polarised, 6 steps): 10 to 11 s each on 16 vCPUs (AMD EPYC).", "r²SCAN relaxation, 2 runs (8 atoms): 9 s (64 k-points, 4 steps) and 11 s (144 k-points, 2 steps) on 4 vCPUs (AMD EPYC).", "r²SCAN single point with band energies (8 atoms, 243 k-points, bands at 87 k-points): 8 s on 16 vCPUs (Intel Xeon).", "Together these used 23 vCPU-minutes."]}}